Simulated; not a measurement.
{"formula": "Pb2Pm2O7", "space_group": "Fd-3m", "property": "band gap", "method": {"name": "HSE06, without phonons or spin–orbit coupling, but for the values that name the coupling", "program": "our DFT code", "known_error": "In our tests on six semiconductors with 4f electrons in the core, HSE06's gap was narrower than the measured one, mostly an edge of absorption, by 0.35 eV on average and by up to 0.6."}, "notes": ["Real 4f levels can lie within the gap, and absorb light below it.", "The remaining notes are on the crystal's structure and ground state.", "Pm is calculated as trivalent, with its 4f electrons held in the core, so their moment and levels are left out. Its PAW file is pslibrary's, regenerated with an added f projector that was set by agreement with VASP.", "The ground state's values with spin–orbit coupling are our DFT code's without it, plus the changes that VASP finds in r²SCAN, since our DFT code can't add it with our PAW files that hold 4f electrons in the core."], "structure": {"origin_choice": 2, "cell": {"a": 10.842}, "sites": [["Pb", "16c", 0, 0, 0], ["Pm", "16d", 0.5, 0.5, 0.5], ["O", "8b", 0.375, 0.375, 0.375], ["O", "48f", 0.3431, 0.125, 0.125]], "relaxed_in": "r²SCAN", "starting_structure": "a calculated one from the Alexandria database"}, "values": {"band_gap_eV": 2.22, "gap_type": "direct", "valence_top_at": "Γ", "conduction_bottom_at": "Γ", "least_direct_gap_eV": 2.22, "band_gap_with_spin_orbit_eV": 2.19, "least_direct_gap_with_spin_orbit_eV": 2.19}, "ground_state": {"method": "r²SCAN", "program": "our DFT code", "energy_above_hull_meV_per_atom": 0, "band_gap_eV": 1.46, "band_gap_with_spin_orbit_eV": 1.42, "magnetic_order_without_4f_moments": "none"}, "notes_on_the_results": {"notes": ["The gap with spin–orbit coupling is HSE06's, less the 0.03 eV that the coupling takes from the gap in VASP's r²SCAN on this structure. That is only an estimate. The least direct gap with it is estimated in the same way. The coupling can't be added in our DFT code, since our PAW files with 4f electrons in the core are only scalar-relativistic."]}, "run_times": {"this_property": ["Our DFT code, HSE06 single point (22 atoms, 4×4×4 k-mesh): 90 s on 16 vCPUs (Intel Xeon)."]}}